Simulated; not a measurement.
{"formula": "Hf2RuPdBi2", "space_group": "I-42d", "property": "point defect", "of": {"defect": "Pd vacancy"}, "method": {"name": "HSE06 supercell at one k-point, with the atoms held where r²SCAN left them after a search in PBEsol, and corrected for its size", "program": "VASP 6.6.1, with our DFT code for the band gap and the permittivities, and pydefect 0.10.1 for the correction"}, "notes": ["The remaining notes are on the crystal's structure and ground state.", "Without spin–orbit coupling, the gap in r²SCAN of a compound of Pb, Bi or Po can be far wider than the real one, as it is in PbTe and Bi₂Te₃."], "caution": "Some of these results are doubtful; see the notes after them.", "structure": {"cell": {"a": 6.424, "c": 12.797}, "sites": [["Hf", "8d", 0.2403, 0.25, 0.125], ["Ru", "4a", 0, 0, 0], ["Pd", "4b", 0, 0, 0.5], ["Bi", "8d", 0.7517, 0.25, 0.125]], "relaxed_in": "r²SCAN", "starting_structure": "a calculated one from the Open Quantum Materials Database"}, "values": {"host_band_gap_eV": 0.55, "stable_charges": [0], "transition_levels": []}, "ground_state": {"method": "r²SCAN", "program": "our DFT code", "energy_above_hull_meV_per_atom": 31, "magnetic_order": "none"}, "notes_on_the_results": {"notes": ["Charges from +2 to −2 were calculated, in a supercell of 60 atoms whose images lie 12.0 Å apart. There, at one mean-value k-point, away from Γ, VASP relaxed ten defect structures with PBEsol, and then, with r²SCAN, the best at each charge that the defect held. A relaxation stops, often at its first step in the second functional, once it is predicted to gain under 4 meV more in the first or 8 meV in the second, and that gain is counted. One that runs out of steps may have up to 50 meV left. The size correction (after Kumagai and Oba) uses a static permittivity of 25 to 26 by axis, from our DFT code's perturbation theory with r²SCAN. That functional gives this crystal a direct gap of only 0.34 eV, so the permittivity is a rough one, from a coarse k-mesh that avoids the points of high symmetry.", "VASP then ran HSE06 on one of the defect's structures and on the perfect cell, with the atoms held. Those are the states that were stable in r²SCAN or might become so, and the hybrid hasn't tested any other charge. The valence-band top is the perfect cell's highest level, moved by r²SCAN's step from its k-point to the true top, and the gap of 0.6 eV is HSE06's by our DFT code. These values leave out spin–orbit coupling, which widens the ground state's gap by 0.03 eV.", "The defect is neutral at every Fermi level, with no level found in the gap. No positive state was found to be stable in the gap. No negative state was found to be stable in the gap.", "Counting from the valence-band top, the study from r²SCAN's energies, in the same gap, has no level in the gap.", "At a charge of 0, its 4 nearest Bi (at first 2.78 Å away) move about 0.15 Å inwards, and its 4 nearest Hf (at first 2.81 Å away) move by under 0.05 Å on average."], "on_the_method": {"known_error": "This sort of defect wasn't checked systematically, but donors' levels deeper than 0.1 eV were 0.3 eV from measured ones on average, and anion vacancies' 0.5 eV."}}, "run_times": {"this_property": ["Our DFT code, r²SCAN single point (12 atoms, 32 k-points): 10 s on 4 vCPUs (AMD EPYC).", "Our DFT code, HSE06 single point with band energies (12 atoms, 75 k-points, bands at 2 k-points): 2.3 min on 16 vCPUs (AMD EPYC).", "Our DFT code, r²SCAN single point with band energies (12 atoms, 75 k-points, bands at 4 k-points): 17 s on 4 vCPUs (AMD EPYC).", "Our DFT code, r²SCAN DFPT permittivity and Born charges with their ground state (12 atoms, 32 k-points): 19 min on 4 vCPUs (AMD EPYC).", "Our DFT code, r²SCAN DFPT Γ-point phonons with their ground state (12 atoms, 32 k-points): 15 min on 16 vCPUs (AMD EPYC).", "pydefect, finite-size charge corrections, 8 runs: 2 s each on 4 vCPUs, summing to 16 s.", "Its runs, timed or not, include those on the perfect crystal, and the semilocal search for the defect's structures."]}}